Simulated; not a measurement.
{"formula": "LaNiAs2", "space_group": "I-4m2", "property": "electric field gradients and quadrupole couplings", "method": {"name": "r²SCAN", "program": "our DFT code", "known_error": "In our tests on 74 crystals, 83 quadrupole couplings of various elements lay typically 10% from the measured ones, and within 25% four times in five, though small ones can be far off."}, "notes": ["The gradients are for atoms at rest. Vzz is the tensor's principal value of largest size. A coupling is the size of eQVzz/h, for the isotope's tabulated quadrupole moment Q (Stone, IAEA, INDC(NDS)-0833, 2021).", "The gradient at Ni is less sure than the known error says. In our repeats of gradients over 0.3 × 10²¹ V/m² that passed our other checks, our DFT code's and VASP's sizes differed by over a quarter at 17 of 48 sites of Ni and 12 of 44 of Ir, against 4% of all others."], "caution": "Some of these results are doubtful; see the notes after them.", "structure": {"cell": {"a": 4.135, "c": 9.599}, "sites": [["La", "2a", 0, 0, 0], ["Ni", "2c", 0, 0.5, 0.25], ["As", "4e", 0, 0, 0.3648]], "relaxed_in": "r²SCAN", "starting_structure": "a calculated one from the Alexandria database"}, "values": {"sites": {"La": {"Vzz_1e21_V_per_m2": 0.56, "asymmetry": 0.0, "isotope": "139La", "quadrupole_coupling_size_MHz": 2.8, "highest_NQR_line_MHz": 0.599}, "Ni": {"Vzz_1e21_V_per_m2": 1.15, "asymmetry": 0.0, "isotope": "61Ni", "quadrupole_coupling_size_MHz": 4.49, "highest_NQR_line_MHz": 2.24}, "As": {"Vzz_1e21_V_per_m2": 19.0, "asymmetry": 0.2, "Vzz_axis": "along c (towards a neighbouring As)", "isotope": "75As", "quadrupole_coupling_size_MHz": 143, "highest_NQR_line_MHz": 71.9}}}, "ground_state": {"method": "r²SCAN", "program": "our DFT code", "energy_above_hull_meV_per_atom": 42, "magnetic_order": "none"}, "notes_on_the_results": {"notes": ["By Löwdin's projections, As's p orbital along the axis of Vzz holds 1.03 electrons, and the two across it 1.32 each on average. These counts move charge from anions to cations, so they compare only between sites with like neighbours, and to about 0.03 electron. In our tests such counts followed large changes of a gradient, but not always those of about 10%.", "At La and Ni, a coarser mesh of k-points may change the gradient by up to a quarter, or by 0.04 × 10²¹ V/m² where it is small.", "The remaining notes are on the crystal's structure and ground state.", "Learned potentials relaxed some other structures of this formula and put them higher, and DFT didn't calculate them, so one may still be lower."]}, "run_times": {"this_property": ["Our DFT code, r²SCAN single point with electric field gradients (4 atoms, 12,800 k-points): 28 s on 16 vCPUs (AMD EPYC).", "Our DFT code, r²SCAN single point with electric field gradients (4 atoms, 4,800 k-points): 50 s on 4 vCPUs (AMD EPYC).", "Our DFT code, r²SCAN single point (4 atoms, 3,087 k-points): 40 s on 4 vCPUs (AMD EPYC).", "Together these used 13 vCPU-minutes."]}}